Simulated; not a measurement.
{"formula": "ScTaRu2", "space_group": "P4/mmm", "property": "orbital make-up of the electronic states", "method": {"name": "r²SCAN, with Löwdin's projections of the states", "program": "our DFT code", "known_error": "In our tests on 61 crystals, our DFT code and VASP agreed within 0.05 eV on a centre and 1 point on a share nine times in ten, but another choice of orbitals often changes a share by 10 to 60% of itself, and typically moves a centre by 0.1 eV, or by 0.3 for an early metal's d and 0.7 for a metal's p."}, "notes": ["Our DFT code projects the states on free atoms' orbitals, made orthogonal by Löwdin's method, and our own script averages over energy, so counts and shares are approximate.", "A shell's centre is the mean energy of the middle 80% of its filled states, over all its element's atoms, and its marks are the means around their 10% and 90% points. Its count includes its share of the bonds, so a formally empty shell has one too.", "Energies are from the Fermi level, and states are counted down to −12 eV, or −17 for Sc 3d and Ta 5d. A shell may have gaps between its marks, so its centre is a mean and needn't be a level. Weight in a distant band can pull a mark far out, and the centre too.", "Densities of states are of both spins, and are converged to about 5%, except beside narrow peaks and in dips. Those at the Fermi level are averaged over about 0.1 eV, so beside a steep edge they take in its tail.", "The rest of the states lies in shells that aren't named, such as most elements' outer s, or in no orbital, as between the atoms. Most metals' empty p shells aren't projected on, so their neighbours' counts and shares take in part of that weight.", "The d shell of Sc is wide enough to take in part of the neighbours' states, so its weight in the filled states and at the Fermi level can be too high.", "These states are calculated without spin–orbit coupling, which would split Ta 5d."], "values": {"filled_shells": {"Sc 3d": {"electrons_per_atom": 1.8, "centre_eV": -2.75, "lower_mark_eV": -4.6, "upper_mark_eV": -1.1}, "Ta 5d": {"electrons_per_atom": 3.7, "centre_eV": -3.27, "lower_mark_eV": -4.8, "upper_mark_eV": -1.3}, "Ru 4d": {"electrons_per_atom": 7.4, "centre_eV": -2.93, "lower_mark_eV": -4.6, "upper_mark_eV": -1.5}}, "states_at_the_fermi_level_per_eV_per_atom": 0.19, "mean_states_per_eV_per_atom_in_ranges_from_the_fermi_level": {"−1.5 to 0 eV": 0.47, "−0.3 to 0 eV": 0.19, "0 to 0.3 eV": 0.19, "0 to 1.5 eV": 0.91}, "shares_at_the_fermi_level_percent": {"Ru 4d": 31, "Ta 5d": 30, "Sc 3d": 14, "the rest": 25}, "states_at_the_fermi_level_per_eV_per_atom_of_its_element": {"Sc 3d": 0.11, "Ta 5d": 0.23, "Ru 4d": 0.12}}, "structure": {"cell": {"a": 4.482, "c": 3.158}, "sites": [["Sc", "1a", 0, 0, 0], ["Ta", "1c", 0.5, 0.5, 0], ["Ru", "2e", 0, 0.5, 0.5]], "relaxed_in": "r²SCAN", "starting_structure": "a calculated one from the Open Quantum Materials Database"}, "ground_state": {"method": "r²SCAN", "program": "our DFT code", "energy_above_hull_meV_per_atom": 20, "magnetic_order": "none"}, "notes_on_the_results": {"notes": ["Within 1.5 eV of the Fermi level the density of states, per eV and atom and averaged over about 0.1 eV, is highest (1.65) at +0.95 eV. Within 1.5 eV of the Fermi level it is lowest (0.19) at −0.05 eV.", "The remaining notes are on the crystal's structure and ground state.", "The crystal lies 20 meV per atom above another structure of this formula, one from the Materials Project in space group Fm-3m."]}, "run_times": {"this_property": ["Our DFT code, r²SCAN single point with density of states (4 atoms, 704 k-points, 4,725-point k-mesh for the density of states): 32 s on 4 vCPUs (Intel Xeon)."]}}